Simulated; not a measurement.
{"film": "amorphous Ga–Zn oxide (Ga:Zn = 1:5)", "defect": "an oxygen vacancy", "method": "Plane-wave PAW DFT in VASP 6.6.1, with the potentials In_d, Ga_d_GW, Zn, O and H, at 450 eV, in a periodic amorphous cell of about 72 metal atoms, made self-consistent at the one k-point (¼, ¼, ¼). Each run begins with a rough one in PBEsol, which in a charged cell gives a BRMIX warning, as it starts from neutral atoms. Every run is a single point at a structure that r²SCAN relaxed in our DFT code, in a cell that a learned potential had quenched. A defect's structure is a minimum from a search about one site. It needn't be the lowest there, nor its charge the stable one. The cell has one defect for about 100 O, and a uniform background cancels any charge. Its O are matched to the perfect film's by the least movement, which also names any vacant site, and a distance from the defect is from the nearest of that site and its H. r²SCAN and LAK are meta-GGAs, and HSE06 is a screened hybrid. A shift is a core electron's binding energy, as XPS sees it, less its element's mean in the perfect cell. An initial-state shift has no hole, and is that of the depth of r²SCAN's 1s level, for the metals too. A shift with the hole comes from the cost in total energy of taking an electron from one atom's O 1s, In 3d, Ga 2p or Zn 2p shell and out of the cell, while the valence electrons relax, without spin, and the atoms and the other core electrons are held. That cost less the 1s level's depth is set against its mean over eight O, or two atoms of that metal, drawn at random from the perfect cell, and the difference is added to the initial-state shift. A defect's cell is aligned with the perfect one on the levels of the half of the atoms that lie furthest from the defect. The atoms described are any hydroxyl's O, the nearest metal to any H on metal and, where electrons are trapped, the nearby metal or pair of metals whose spheres gain most s electrons in r²SCAN. Beside an H, those must also match the metals that hold the electrons in our DFT code. If that leaves no O or no metal, the most changed one is added, which is that within 4 Å whose 1s level the defect moves most, up or down. In, Ga and Zn count as bonded to O within 2.65, 2.35 and 2.5 Å, and to H within 2.45, 2.2 and 2.25, and H to O within 1.3.", "film's_making": "The film is modelled by 7 cubic, periodic and stoichiometric cells of 150 atoms, with no surface and no hydrogen of their own. A learned potential cooled each from a melt, at 30 K/ps from 1,900 to 700 K, at no pressure. Most compositions were cooled more slowly, but those like this one then tend to crystallise. 1 more of this film's cells was dropped for beginning to crystallise. r²SCAN relaxed the cells to zero pressure, though a cube keeps a shear stress of about 1 GPa, and aged them: it put a vacancy (neutral, and +2) or a proton at each O, or a hydride beside each metal atom, relaxed, undid that and relaxed again, and kept any form that was over 0.04 eV lower with no O–O or metal–metal bond. A wider search can still find lower ones. A sputtered or ALD film isn't made so, and its structure may differ.", "known_errors": "An initial-state shift can have the wrong sign beside a defect: in our first 450 or so defects, r²SCAN's hole added 0.4 to 1.0 eV at a hydroxyl, and took 0.3 to 1.0 eV from a metal with trapped electrons, 0.2 ± 0.1 from a hydride's metal and 0.1 ± 0.2 from an O beside a vacancy. Beside a charged defect that was alone, with no free carriers, the shifts would be roughly 0.2 eV higher for each positive charge and lower for each negative one, which can be 100% of them, and that isn't added. The few drawn atoms leave the zero of the shifts with a hole unsure by about 0.04 eV, or 8% of a shift of 0.5 eV. In five defects' cells, a cutoff of 600 eV or four k-points moved r²SCAN's shifts by at most 0.01 eV, or 2% of their mean size. Between gases, such shifts were within about 5% of those of PySCF with all electrons, though each metal had only two or three gases. No larger cell was tried, and no second code has repeated a film.", "lab_check": "Against hydroxyls' measured O 1s shifts in eight crystalline hydroxides and oxyhydroxides, r²SCAN's were 14% (0.16 eV) off on average, mostly too small, which passes our bar of 25%. LAK's and HSE06's were 12% off. In amorphous InGaZnO₄, ZnGa₂O₄ and ZnAl₂O₄, seven separations of O 1s from a metal's line, less the same in that metal's own oxide, were 92% (0.23 eV) off in r²SCAN, which misses that bar, though the sources themselves scatter by 0.1 to 0.3 eV. The shifts of metal–metal bonds in GaSe and InSe had the right sign and were 33% too small, but are too few for a test. No shift at a vacancy or a hydride was checked.", "series": "XPS shifts: oxygen vacancies in amorphous Ga–Zn oxide (Ga:Zn = 1:5)", "cell": {"name": "cell 5, site 128", "atoms_with_no_defect": "Ga12 Zn60 O78", "side_Å": 12.34, "film's_density_g/cm³": 5.27}, "charge": "0", "metals_about_the_vacant_site_in_the_perfect_film": "Zn4", "atoms_within_4_Å_of_the_defect_or_described_below,_by_their_numbers_in_this_cell,_xyz_in_Å": "the vacant site: 0.00 0.00 0.00; Zn 14: -0.77 -0.57 1.16; Zn 42: 1.56 -0.82 -0.31; Zn 62: 0.68 1.73 0.41; Zn 17: -2.16 0.24 -1.18; O 87: -2.52 0.25 0.76; O 80: -0.93 1.04 -2.41; O 111: 2.23 0.10 -1.94; O 122: 0.00 -0.39 2.97; O 93: -0.78 2.60 1.47; O 97: -1.64 -2.40 1.06; Zn 65: 0.69 -0.09 -3.18; Zn 69: 0.24 -3.13 0.88; O 77: 1.41 -2.91 -0.82; O 103: 1.52 2.84 -0.96; O 75: 1.88 2.12 2.08; Zn 46: 0.10 1.63 3.13; Zn 54: 1.91 -1.02 2.81; Zn 18: -2.66 2.21 1.04; Ga 11: 2.92 1.76 -1.41; O 119: -3.03 -1.50 -1.51; O 147: 1.71 -2.73 2.02; O 89: 3.64 -1.29 -0.02; Ga 6: -2.57 -2.98 -0.46", "atoms": [{"line": "O 1s of atom 87", "is": "the most changed O within 4 Å", "neighbours_(and_how_many_O_each_metal_has)": "Zn at 1.97 Å (3 O), Zn at 1.98 Å (4 O), Zn at 1.98 Å (3 O), Zn at 1.98 Å (4 O)", "from_the_defect_Å": 2.65, "in_the_perfect_film": "Zn at 1.93 Å (3 O), Zn at 1.94 Å (4 O), Zn at 1.95 Å (4 O), Zn at 2.15 Å (4 O)", "moved_from_there_Å": 0.25, "initial-state_shift_in_r²SCAN_eV": 0.03, "of_which_the_change_from_the_perfect_film_eV": 0.33, "shift_with_the_hole_eV": {"r²SCAN": -0.15, "LAK": -0.18, "HSE06": -0.17}}, {"line": "Zn 2p of atom 42", "is": "a metal with a share of the trapped electrons", "neighbours": "O at 1.99, 2.15 and 2.16 Å; nearest metal Zn at 2.76 Å", "from_the_defect_Å": 1.79, "in_the_perfect_film": "O at 1.98, 2.00, 2.12, 2.13 and 2.16 Å; nearest metal Zn at 2.58 Å", "moved_from_there_Å": 0.21, "s_electrons_gained_in_r²SCAN": 0.09, "initial-state_shift_in_r²SCAN_eV": 1.17, "of_which_the_change_from_the_perfect_film_eV": 1.23, "shift_with_the_hole_eV": {"r²SCAN": 0.49, "LAK": 0.51, "HSE06": 0.47}}], "other_atoms_within_4_Å": {"columns": "the atom (and its neighbours), its distance from the defect in Å, its initial-state shift in r²SCAN, and the change in that from the perfect film, in eV", "rows": ["Zn 14 (3 O, was 4 O) 1.51 0.83 1.01", "Zn 62 (3 O, was 4 O) 1.90 0.96 0.74", "Zn 17 (3 O, was 4 O) 2.47 0.82 0.55", "O 80 (GaZn2) 2.79 0.18 0.32", "O 111 (GaZn3) 2.95 0.31 0.17", "O 122 (Zn4) 3.00 0.15 -0.01", "O 93 (GaZn3) 3.08 0.41 0.06", "O 97 (GaZn3) 3.10 0.18 0.04", "Zn 65 (4 O) 3.25 0.29 0.21", "Zn 69 (4 O) 3.26 0.20 0.04", "O 77 (GaZn3) 3.34 0.16 0.28", "O 103 (GaZn2) 3.36 0.16 0.04", "O 75 (GaZn3) 3.52 0.28 0.00", "Zn 46 (5 O) 3.53 0.12 0.02", "Zn 54 (4 O) 3.55 -0.16 -0.01", "Zn 18 (4 O) 3.61 -0.24 0.29", "Ga 11 (4 O) 3.69 0.31 0.11", "O 119 (GaZn2) 3.70 0.28 0.03", "O 147 (Zn3, was Zn4) 3.80 -0.67 -0.26", "O 89 (Zn4) 3.86 -0.14 0.28", "Ga 6 (4 O) 3.97 -0.10 0.06"]}, "initial-state_shifts_in_r²SCAN_of_the_cell's_77_O": {"mean_change_from_the_perfect_film_of_the_12_within_4_Å_eV": 0.11, "greatest_eV": {"here": 0.96, "at_the_same_sites_in_the_perfect_film": 0.86}, "number_over_+0.8_eV": {"here": 2, "at_the_same_sites_in_the_perfect_film": 2}}, "mean_seconds_for_one_hole_on_16_vCPUs,_with_the_last_two_starting_from_r²SCAN's_orbitals": {"the start in PBEsol": 128, "r²SCAN": 158, "LAK": 190, "HSE06": 1395}, "run_times": ["r²SCAN ground state, with core levels and field gradients, in VASP, 2 runs (149 to 150 atoms): 395 to 551 s each on 16 vCPUs (AMD EPYC).", "single points with a core hole in r²SCAN, then LAK, then HSE06, in VASP, 2 runs (149 atoms): 1,743 to 2,005 s each on 16 vCPUs (AMD EPYC, Intel Xeon).", "LAK ground state, with core levels and field gradients, in VASP (149 atoms): 574 s on 16 vCPUs (AMD EPYC).", "HSE06 ground state, with core levels and field gradients, in VASP (149 atoms): 3,080 s on 16 vCPUs (AMD EPYC)."]}